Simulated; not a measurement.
{"formula": "Gd2O3", "space_group": "Ia-3", "property": "a calculation that gave no result", "of": "relaxed structure and ground state", "method": {"name": "r²SCAN", "program": "ABINIT 10.8.3", "in_general": "The crystal is relaxed with density functional theory in ABINIT, a plane-wave PAW code, using r²SCAN, a meta-GGA functional, with spin. DFT starts from a learned potential's guess (PET-MAD or PET-OMat) where that lies near the starting structure, and from the starting structure too where the guess goes far. A few collinear magnetic orders are tried wherever a moment survives, and the relaxation keeps the starting symmetry unless such an order lowers it. All this is at 0 K, for perfectly ordered crystals, without zero-point energy, spin–orbit coupling, a Hubbard U or long-range dispersion forces. ABINIT's PAW files are the JTH set, which was made with PBE."}, "notes": ["Its times may leave out other runs that it had begun."], "structure": {"relaxed_in": null, "starting_structure": "a measured one from the Crystallography Open Database", "before_relaxation": {"space_group": "Ia-3", "cell": {"a": 10.811}, "sites": [["Gd", "8a", 0, 0, 0], ["Gd", "24d", 0.2793, 0, 0.25], ["O", "48e", 0.0986, 0.139, 0.624]]}}, "notes_on_the_results": {"notes": ["Our own script stopped ABINIT's run of band energies, because its log had been silent for 30 minutes. But ABINIT logs only the first k-point of such a run, so it was probably still working. That is listed as an error, though the stop was ours."]}, "run_times": {"this_calculation": ["The learned potential PET-OMat, first guess at the structure, which DFT may not use (40 atoms): 10 s on 4 vCPUs (AMD EPYC).", "ABINIT, r²SCAN single point, 9 runs (40 atoms, spin-polarised): from 20 min (2×2×2 k-mesh, light settings) to 6.3 h (32 k-points) on 16 vCPUs, summing to 16 h.", "The learned potential PET-OMat, finite-difference Hessian to precondition DFT's relaxation (40 atoms): 12 s on 4 vCPUs (Intel Xeon).", "ABINIT, r²SCAN relaxation (40 atoms, 2×2×2 k-mesh, spin-polarised, 3 steps): 2.3 h on 16 vCPUs (AMD EPYC).", "ABINIT, r²SCAN single point, with its SCF unconverged, 3 runs (80 atoms, 4 k-points, spin-polarised, light settings): 3.0 to 5.7 h each on 32 vCPUs, summing to 13 h.", "ABINIT, r²SCAN single point, with its SCF unconverged (80 atoms, 4 k-points, spin-polarised, light settings): 3.8 h on 16 vCPUs (Intel Xeon).", "ABINIT, check of an input that wasn't run, unfinished, 2 runs: 1 to 2 s each on 16 vCPUs.", "ABINIT, r²SCAN single point with band energies, unfinished (40 atoms, 32 k-points, spin-polarised): 2.7 h on 16 vCPUs (AMD EPYC).", "Together these used 805 vCPU-hours."]}}